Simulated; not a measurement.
{"formula": "Na3Sn2ClF6", "space_group": "R-3c", "property": "an insulator's gap by GW with its levels iterated, and r²SCAN's screening held", "method": {"name": "evGW₀, starting from the crystal as relaxed in r²SCAN", "program": "VASP 6.6.1; our DFT code", "as_run": ["evGW₀, by VASP on top of our DFT code's G₀W₀, on the structure that r²SCAN relaxed in our DFT code, without spin–orbit coupling or phonons. The levels in G are iterated, while the orbitals and the screening stay r²SCAN's."], "by_quantity": ["band gap, least direct gap: evGW₀"], "in_general": "The quasiparticle levels are put back into the Green's function until they reproduce themselves, while the orbitals and the screening stay r²SCAN's. That suits s and p semiconductors, and fails where r²SCAN's bands are poor. Spin–orbit coupling and phonons are left out. On nine simple solids it missed measured gaps, with phonons' effect removed, by 0.1 eV on average and 0.4 at worst. Our DFT code calculates the first step and VASP the further cycles. Our own scripts extrapolate the first step in plane waves and k-points, add the cycles' change, and interpolate onto denser bands."}, "notes": ["evGW₀, by VASP on top of our DFT code's G₀W₀, on the structure that r²SCAN relaxed in our DFT code, without spin–orbit coupling or phonons. The levels in G are iterated, while the orbitals and the screening stay r²SCAN's.", "Convergence: the first step is our DFT code's, extrapolated in its k-mesh and basis, with a remainder that is fitted to higher cutoffs in small cells. What the cycles add to it is VASP's, on 4 k-points with the screening cut off at 100 eV. The numerical error is about ±0.14 eV, its largest part from interpolating between the mesh's k-points."], "structure": {"cell": {"a": 5.722, "c": 42.993}, "sites": [["Na", "6b", 0, 0, 0], ["Na", "12c", 0, 0, 0.1844], ["Sn", "12c", 0, 0, 0.1081], ["Cl", "6a", 0, 0, 0.25], ["F", "36f", 0.0434, 0.418, 0.3069]], "relaxed_in": "r²SCAN", "starting_structure": "a calculated one from the Materials Cloud three-dimensional crystals database, as copied in the data set Massive Atomic Diversity"}, "values": {"band_gap_by_evGW₀_in_eV": 6.08, "least_direct_gap_by_evGW₀_in_eV": 6.29}, "notes_on_the_results": {"notes": ["Band gap by evGW₀: 6.08 eV, indirect, from the zone-boundary point k = (0, 0.5, 1) to a point near k = (0.32, 0.33, 1.12). The least direct gap is 6.29 eV, at a point near k = (0.27, 0.37, 0.93). Here k is in the reciprocal axes of the conventional cell.", "Between the two edge states r²SCAN gives a gap of 3.66 eV, one step of GW from it gives 5.77 and evGW₀ gives 6.08.", "One step keeps only the share Z of the correction, 0.78 at the top and 0.83 at the bottom, and iterating the levels restores part of the rest.", "Spin–orbit coupling changes r²SCAN's gap by under 0.02 eV, which isn't included."], "on_the_method": {"caveats": ["The numerical error is about ±0.14 eV, its largest part from interpolating between the mesh's k-points."], "uncertainty_of_the_calculation": {"band gap": "0.14 eV"}}}, "run_times": {"this_calculation": ["Our DFT code, G₀W₀@r²SCAN quasiparticle energies with their ground state, 2 runs (24 atoms, 4 k-points): 18 s (1,027 bands, 100 eV screening cutoff) and 45 s (1,113 bands, 105 eV screening cutoff) on 4 vCPUs (AMD EPYC).", "Our DFT code, G₀W₀@r²SCAN quasiparticle energies with their ground state, 2 runs (24 atoms): 21 s (16 k-points, 1,027 bands, 100 eV screening cutoff) and 38 s (4 k-points, 2,076 bands, 165 eV screening cutoff) on 16 vCPUs.", "Our DFT code, G₀W₀@r²SCAN quasiparticle energies with their ground state (24 atoms, 4 k-points, 3,989 bands, 260 eV screening cutoff): 1.7 min on 60 vCPUs (AMD EPYC).", "Our DFT code, r²SCAN single point with band energies, 2 runs (24 atoms, 32 k-points): 8 s (bands at 2 k-points) and 9 s (bands at 3 k-points) on 4 vCPUs (AMD EPYC).", "Our DFT code, r²SCAN+SOC single point with band energies (24 atoms, 32 k-points, with a search for the band edges over many further k-points): 19 s on 16 vCPUs (AMD EPYC)."]}}